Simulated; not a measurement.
{"formula": "Cu2CdGeTe3Se", "space_group": "Cm", "property": "phonon spectrum", "method": {"name": "harmonic phonons by finite displacements in r²SCAN+rVV10", "program": "The DFT code for the forces and phonopy 4.13 for the dynamical matrices, with our own scripts for the force constants, their interpolation and the sums", "known_error": "In our tests of r²SCAN on insulators without moments, the highest optical frequency at Γ, without any longitudinal shift, was typically 1.3% from the measured one (91 crystals) and the entropy at 298 K 1.2% (62), with nine in ten within about 6 and 4%, but one soft polar mode was 30% too low. Those tests had phonopy's usual interpolation, and not this one, which hasn't been tested against measurement. It's least sure for the softest sound waves, which it can make too stiff or too soft, and so for the displacements, above all in layers, chains or molecules."}, "notes": ["The force constants are from frozen waves at 6 distinct wavevectors, on a superlattice that is at least 12 Å across.", "The band gap in r²SCAN+rVV10 is too small for Born charges, so the LO–TO splitting is left out near Γ, and the top of each band of modes may be too low. So may the highest frequency, and any gap between the bands may be too wide or not be real.", "The sums over the modes are given whether or not the crystal survives to each temperature, and leave out anharmonicity and thermal expansion.", "An instability between the calculated wavevectors could be missed, as could a weak one to a uniform strain.", "The Debye temperature is that of a Debye spectrum with the same mean frequency, and can lie far from the usual one, which rests on the sound waves.", "Wavevectors q are in the reciprocal axes of the conventional cell. After ≡ comes the shortest equivalent one.", "The values leave out spin–orbit coupling.", "The remaining notes are on the crystal's structure and ground state.", "r²SCAN+rVV10 puts Cu's and Ag's filled d levels too high, so such a compound's gap is typically 0.6 to 1.1 eV too narrow, and can close.", "With spin–orbit coupling a gap in r²SCAN+rVV10 is usually too narrow, so it needn't be nearer the real one than the gap without."], "caution": "Some of these results are doubtful; see the notes after them.", "values": {"has_imaginary_modes": false, "highest_frequency_cm-1": 247, "optical_frequencies_at_gamma_cm-1": [42, 43, 64, 66, 76, 79, 134, 136, 137, 145, 146, 151, 162, 164, 168, 178, 181, 194, 216, 218, 240], "frequencies_at_zone_boundary_cm-1": {"q = (1, 0, 1/2)": [35, 37, 41, 41, 44, 48, 64, 71, 111, 123, 126, 131, 147, 150, 160, 162, 163, 168, 178, 183, 193, 219, 224, 244], "q = (1, 0, 0) ≡ (0, 1, 0)": [36, 36, 40, 42, 43, 50, 68, 72, 113, 119, 124, 137, 146, 149, 159, 163, 166, 167, 179, 181, 192, 219, 223, 244], "q = (0, 0, 1/2)": [38, 40, 43, 43, 52, 52, 64, 66, 92, 99, 140, 141, 150, 155, 157, 163, 163, 164, 178, 181, 192, 223, 224, 247], "q = (1/2, 1/2, 1/2)": [40, 42, 53, 56, 57, 65, 72, 75, 98, 104, 122, 133, 142, 145, 155, 159, 166, 176, 178, 184, 195, 220, 223, 240], "q = (1/2, 1/2, 0)": [41, 43, 52, 55, 57, 66, 74, 75, 97, 101, 122, 131, 146, 148, 152, 159, 167, 174, 178, 184, 195, 220, 226, 236]}, "dispersion_cm-1": {"(ζ, 0, 0)": {"ζ = 0": [0, 0, 0, 42, 43, 64, 66, 76, 79, 134, 136, 137, 145, 146, 151, 162, 164, 168, 178, 181, 194, 216, 218, 240], "ζ = 1/4*": [21, 23, 42, 44, 49, 61, 65, 74, 77, 128, 133, 135, 148, 149, 152, 160, 162, 172, 177, 182, 194, 218, 220, 239], "ζ = 1/2*": [33, 36, 43, 50, 54, 64, 69, 73, 87, 122, 125, 130, 148, 150, 156, 160, 162, 175, 176, 183, 193, 221, 223, 239], "ζ = 3/4*": [36, 40, 41, 47, 50, 56, 65, 68, 114, 117, 121, 132, 147, 149, 157, 163, 163, 172, 178, 182, 193, 220, 224, 242], "ζ = 1": [36, 36, 40, 42, 43, 50, 68, 72, 113, 119, 124, 137, 146, 149, 159, 163, 166, 167, 179, 181, 192, 219, 223, 244]}, "(0, ζ, 0)": {"ζ = 0": [0, 0, 0, 42, 43, 64, 66, 76, 79, 134, 136, 137, 145, 146, 151, 162, 164, 168, 178, 181, 194, 216, 218, 240], "ζ = 1/4*": [16, 20, 37, 43, 47, 62, 67, 75, 78, 129, 131, 140, 144, 149, 151, 160, 166, 168, 178, 182, 194, 218, 218, 239], "ζ = 1/2*": [29, 38, 43, 46, 57, 66, 68, 73, 78, 124, 127, 137, 145, 150, 153, 162, 166, 167, 178, 182, 195, 219, 220, 239], "ζ = 3/4*": [36, 41, 43, 45, 50, 54, 61, 76, 97, 123, 129, 133, 148, 148, 156, 164, 165, 167, 179, 181, 193, 219, 222, 242], "ζ = 1": [36, 36, 40, 42, 43, 50, 68, 72, 113, 119, 124, 137, 146, 149, 159, 163, 166, 167, 179, 181, 192, 219, 223, 244]}, "(0, 0, ζ)": {"ζ = 0": [0, 0, 0, 42, 43, 64, 66, 76, 79, 134, 136, 137, 145, 146, 151, 162, 164, 168, 178, 181, 194, 216, 218, 240], "ζ = 1/8*": [14, 15, 25, 42, 43, 62, 64, 75, 77, 133, 137, 137, 146, 147, 151, 163, 164, 168, 178, 181, 193, 217, 218, 241], "ζ = 1/4*": [27, 28, 42, 42, 48, 58, 62, 71, 73, 126, 138, 139, 147, 150, 152, 164, 164, 167, 178, 181, 193, 220, 220, 243], "ζ = 3/8*": [35, 37, 43, 43, 53, 54, 66, 67, 77, 113, 139, 140, 149, 154, 155, 163, 164, 165, 178, 181, 192, 222, 223, 246], "ζ = 1/2": [38, 40, 43, 43, 52, 52, 64, 66, 92, 99, 140, 141, 150, 155, 157, 163, 163, 164, 178, 181, 192, 223, 224, 247]}}, "density_of_states": {"bin_width_cm-1": 20, "percent_of_modes": [0, 6, 17, 12, 2, 4, 10, 14, 15, 8, 2, 8, 3]}, "mean_frequency_cm-1": 128, "mean_frequency_by_element_cm-1": {"Cu": 125, "Cd": 95, "Ge": 179, "Te": 116, "Se": 152}, "debye_temperature_of_the_mean_frequency_K": 246, "widest_gap_cm-1": 21, "branch_groups": [{"branches": 20, "range_cm-1": [0, 184], "kinetic_energy_percent": {"Te": 42, "Cu": 28, "Cd": 15, "Se": 10}}, {"branches": 1, "range_cm-1": [192, 195], "kinetic_energy_percent": {"Se": 54, "Cu": 39}}, {"branches": 2, "range_cm-1": [216, 226], "kinetic_energy_percent": {"Ge": 68, "Te": 25}}, {"branches": 1, "range_cm-1": [236, 247], "kinetic_energy_percent": {"Ge": 62, "Se": 30}}], "zero_point_energy_meV_per_atom": 23.8, "vibrational_free_energy_meV_per_atom": {"50 K": 22, "100 K": 16, "200 K": -10, "298 K": -48, "600 K": -206, "1000 K": -477}, "vibrational_entropy_J_per_K_mol_atoms": {"50 K": 7.2, "100 K": 17.3, "200 K": 31.9, "298 K": 41.3, "600 K": 58.4, "1000 K": 71.1}, "isochoric_heat_capacity_J_per_K_mol_atoms": {"50 K": 10.7, "100 K": 18.5, "200 K": 22.9, "298 K": 24.0, "600 K": 24.7, "1000 K": 24.9}, "isochoric_specific_heat_at_298_K_J_per_g_K": 0.248, "mean_on_site_force_constant_N_per_m": {"Cu": 69, "Cd": 77, "Ge": 159, "Te": 126, "Se": 125}, "rms_displacement_along_one_axis_at_298_K_Å": {"Cu": 0.136, "Cd": 0.135, "Ge": 0.102, "Te": 0.109, "Se": 0.109}, "rms_displacement_along_one_axis_at_0_K_Å": {"Cu": 0.053, "Cd": 0.047, "Ge": 0.043, "Te": 0.04, "Se": 0.044}, "rms_displacement_by_axis_at_298_K_Å": {"Cu": {"a": 0.132, "b": 0.134, "c": 0.138}, "Cd": {"a": 0.134, "b": 0.132, "c": 0.138}, "Ge": {"a": 0.105, "b": 0.104, "c": 0.1}, "Te": {"a": 0.111, "b": 0.108, "c": 0.112}, "Se": {"a": 0.106, "b": 0.112, "c": 0.102}}}, "structure": {"cell": {"a": 8.552, "b": 8.569, "c": 7.204, "beta": 125.82}, "sites": [["Cu", "4b", 0, 0.2371, 0], ["Cd", "2a", 0.4844, 0, 0.4763], ["Ge", "2a", 0.0068, 0, 0.4819], ["Te", "2a", 0.628, 0, 0.2081], ["Te", "4b", 0.1345, 0.2369, 0.7635], ["Se", "2a", 0.0988, 0, 0.2198]], "relaxed_in": "r²SCAN+rVV10", "starting_structure": "a calculated one from the Open Quantum Materials Database"}, "ground_state": {"method": "r²SCAN+rVV10", "program": "dft", "energy_above_hull_meV_per_atom": 25, "magnetic_order": "none"}, "notes_on_the_results": {"notes": ["For the interpolation, each force constant is shared among its pair's periodic images, with weights that fall as the seventh power of their distance, and the shares are then adjusted to meet Born and Huang's conditions of rotational invariance and zero stress. That leaves the modes at the superlattice's own wavevectors as they were calculated.", "With so small a gap the electrons are smeared by 0.15 eV, as a metal's are, which can put some of them across it.", "The zone's boundary is listed only where a wave doubles the cell. The softest mode there has 62% of its kinetic energy on Te and 38% on Cu, and moves the atoms mostly along a. Cu moves furthest.", "The dispersion's lines are in the reciprocal axes of the conventional cell, and run from Γ up to the wave that doubles the primitive cell. A point with * is interpolated, which is least sure for the lowest branches, and can make a real mode imaginary, or an imaginary one real. Without the LO–TO splitting, its longitudinal modes may be too low at ζ = 0, and any interpolated point is less sure."]}, "run_times": {"this_property": ["r²SCAN+rVV10 single point, 121 runs: from 28 s (8 atoms, 480 k-points) to 3.0 min (16 atoms, 240 k-points) on 16 vCPUs, summing to 2.3 h.", "phonopy, phonon spectrum and thermal properties from given force constants (8 atoms): 2 s on 4 vCPUs (AMD EPYC).", "phonopy, phonon spectrum and thermal properties from given force constants (8 atoms): 1 s on 1 vCPU (Intel Xeon).", "phonopy, phonon density of states from given force constants (8 atoms): 1 s on 1 vCPU (Intel Xeon).", "phonopy, phonon dispersion from given force constants (8 atoms): 1 s on 1 vCPU (Intel Xeon).", "Together these used 37 vCPU-hours."]}}